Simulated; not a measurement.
{"formula": "Li2MgPb", "space_group": "Fm-3m", "property": "optical response and colour of a metal", "method": {"name": "r²SCAN", "program": "dft", "known_error": "In our tests on 21 metals, its reflectance near 633 nm missed the measured one by 4 percentage points in the median, but by 19 to 28 in copper, TiN and AuAl₂, and in an earlier test by 38 in VN."}, "notes": ["The spectrum is that of independent particles, without local fields or spin–orbit coupling. The free electrons' damping isn't calculated, but taken as 0.1 eV. The transitions between bands are smeared by 0.1 eV, and their lifetimes, which would smooth peaks and dips, are left out.", "A reflectance is a flat surface's at normal incidence, and the colour is that of its mirror reflection in daylight. They and ε are means over polarisations. The film is free-standing and has that mean ε, and the sunlight is AM1.5G. The sphere is far smaller than the wavelength, and a value for a range is a mean over photon energy.", "The lowest plasmon is taken as the first energy at which ε₁ rises through zero with an ε₂ under 2, or under 5 if that zero is sharp. The strongest peak of energy loss can lie far higher.", "The remaining notes are on the crystal's structure and ground state.", "A real form can lie above another if it is made at high pressure or temperature. DFT can also misrank two forms, as r²SCAN puts rutile above anatase, and hcp Co above bcc."], "values": {"unscreened_plasma_energy_of_free_electrons_eV": 4.95, "lowest_plasmon_eV": 1.15, "interband_onset_eV": null, "width_of_clear_window_above_plasmon_eV": 0.0, "reflectance_percent": {"450 nm": 74, "550 nm": 74, "633 nm": 58, "650 nm": 57}, "permittivity_at_633_nm": {"ε1": 36, "ε2": 32}, "interband_ε2": {"0.5 eV": 14, "0.75 eV": 6.6, "1 eV": 4.7, "1.25 eV": 1.8, "1.5 eV": 2.5, "2 eV": 36, "3 eV": 14, "5 eV": 3.7}, "colour_CIELAB": {"L*": 87, "a*": -8, "b*": -2, "C*": 8}, "sunlight_absorbed_by_an_opaque_piece_percent": 40, "daylight_through_a_10_nm_film_percent": 6, "absorption_of_a_small_sphere_in_water_um2_per_um3": {"400 to 700 nm": 6.8, "700 to 1350 nm": 6.1}, "mean_interband_ε2_from_800_to_2500_nm": 4.8}, "structure": {"cell": {"a": 6.766}, "sites": [["Li", "8c", 0.25, 0.25, 0.25], ["Mg", "4a", 0, 0, 0], ["Pb", "4b", 0.5, 0.5, 0.5]], "relaxed_in": "r²SCAN", "starting_structure": "a measured one from the Crystallography Open Database"}, "ground_state": {"method": "r²SCAN", "program": "dft", "energy_above_hull_meV_per_atom": 34, "magnetic_order": "none"}, "notes_on_the_results": {"notes": ["With the transitions between bands, the lowest plasmon lies at 1.15 eV, where the mean ε₁ rises through zero and ε₂, with the free electrons' part, is 4.2. With such a loss a zero counts only if its width is under a fifth of its energy, and this one's width is 0.16 eV, which depends on the assumed damping.", "Up to 8 eV, the mean ε₂ of the transitions between bands has a local peak of 78 at 2.2 eV. It is already over 1 at 0.3 eV, the lowest energy that is looked at, so no onset is given. It is over 1 at the plasmon, so no clear window, in which it would stay under 1, opens there.", "Between 0.5 and 5 eV, a small sphere of it in water absorbs with its most prominent peak at 1.10 eV, where its cross-section for each volume is 23 μm² per μm³ and ε is −2.7 + 5.0i. By 5 eV that cross-section has risen further, to 109. The sphere's plasmon needs ε₁ near −3.5 and a small ε₂.", "The remaining notes are on the crystal's structure and ground state.", "The crystal lies 34 meV per atom above another structure of this formula, one built by analogy with a form of Li₂MgSi, in space group P-43m."]}, "run_times": {"this_property": ["r²SCAN single point with independent-particle optics (4 atoms, 9×9×9 k-mesh, 24 empty bands): 21 s on 4 vCPUs (AMD EPYC)."]}}